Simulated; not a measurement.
{"material": "Ni(001) on TiO₂-ended SrTiO₃(001) (cubic perovskite structure)", "family": "metal films on oxides and halides", "design": {"metal": "Ni(001)", "substrate": "SrTiO3(001):TiO2"}, "interface": "Ni(001) on TiO₂-ended SrTiO₃(001) (cubic perovskite structure)", "metal_structure": "fcc", "model": "A clean film on a clean face, at 0 K. It is strained to a common cell with at least six of its atoms to a layer, and never to a smaller one or a multiple of that, even where the two lattices match, so it usually meets the face at many different sites. The work of adhesion is the work to part them, or twice the metal's surface energy if that is less. The contact angle follows from it by the Young–Dupré equation.", "method": "r²SCAN+rVV10 with PAW at 450 eV, in the DFT code. The learned potential PET-MAD searched for the face's reconstruction and the film's placing, and DFT relaxed the lowest that it found, with the ceramic's lower half held and the film's outer layers rigid. There is no dipole correction. Each material's crystal and surface energy, and an insulator's band edges, were calculated once beforehand, and aren't among this design's timed runs.", "check_against_measurements": {"summary": "The work of adhesion was compared with published wetting, mostly read at second hand (Harding 1970, Ogino 1973, Li 1992, Gladkikh 2015, and others). Nearly all is of liquid drops, whose works were divided by 0.78, the median ratio of the liquids' measured tensions to the calculated surface energies. On 46 pairs, changes were 0.73 J/m² off, against 0.84 for predicting none, but changes of substrate alone were no better than predicting none, and Fe, Co and Ni on silica came out about 1 J/m² too low. So the least change is supported only for a change of metal. A single contact angle, fitted to all pairs, does better, at 0.60. Pairs that reacted in the laboratory were left out, though some are allowed here, such as Ti on MgO. The angle was not scored, and the height and the barrier are unchecked. Three pairs that were found later, on Y₂O₃ and BaTiO₃, were missed by 0.4 to 0.6 J/m², and leave those figures nearly as they are. Only 16 of the listed crystals were compared, so the rest are unchecked, as are films of Sb, Bi and compounds.", "properties": {"work of adhesion": {"bar": "missed, with an error in a change of 0.73 J/m² where at most 0.45 was allowed, and 73% of signs right where 80% were needed", "least_change_taken_as_resolved": "0.8 J/m²"}}, "failed": {"a work of adhesion's change between two substrates": "an error in a change of 0.68 J/m², against a bar of 0.45 and 0.60 for predicting no change"}}, "warnings": ["A barrier below about 1 eV may be no barrier at all, since r²SCAN's Fermi level stops near its own conduction edge, which lies up to 0.8 eV below HSE06's.", "The pair was screened for reactions by a potential with no spin, which can miss this metal's.", "There is no Hubbard U, and no spin unless the metal is a magnet, so electrons that pass to the oxide's cations are poorly described."], "work_of_adhesion_J_per_m2": 1.89, "work_to_part_J_per_m2": 1.89, "work_to_part_before_sides_relax_J_per_m2": 2.56, "work_to_part_by_PET_MAD_J_per_m2": 1.42, "contact_angle_degrees": 111, "metal_surface_energy_J_per_m2": 2.91, "ceramic_surface_energy_mean_of_both_faces_J_per_m2": 1.43, "first_layer_above_highest_ceramic_atom_angstrom": 1.87, "first_layer_to_nearest_ceramic_atom": {"Ni–Sr": {"least_angstrom": 3.91, "mean_angstrom": 4.27}, "Ni–O": {"least_angstrom": 1.97, "mean_angstrom": 2.16}, "Ni–Ti": {"least_angstrom": 2.41, "mean_angstrom": 2.61}}, "area_angstrom2": 75.9, "film_principal_strains": [-0.014, -0.014], "angle_as_laid_between_film_shortest_in_plane_bond_and_face_shortest_repeat_degrees": 29.7, "k_mesh": [3, 3, 1], "electron_barrier_with_HSE06_edges_eV": 0.35, "ceramic_HSE06_gap_on_its_mesh_eV": 3.36, "barrier_range_over_the_middle_atoms_eV": 0.32, "barrier_definition": "The bulk's HSE06 conduction edge, lined up on the electrostatic potential at the slab's middle atoms, less the slab's r²SCAN+rVV10 Fermi level. The range is the span of those atoms' line-ups. That span is between single sites of a thin, relaxed slab, and isn't the mean's error. In 101 test designs the innermost atoms alone moved the mean by at most about 0.25 eV.", "bulk_HSE06_and_r2SCAN_edges_seconds_on_16_CPUs": 19, "structure_relaxed_by_PET_MAD": {"cell_angstrom": [[3.897, 7.794, 0.0], [-7.794, 3.897, 0.0], [0.0, 0.0, 28.048]], "elements": ["Sr", "Sr", "Sr", "Sr", "Sr", "O", "O", "O", "O", "O", "Ti", "Ti", "Ti", "Ti", "Ti", "O", "O", "O", "O", "O", "O", "O", "O", "O", "O", "Sr", "Sr", "Sr", "Sr", "Sr", "O", "O", "O", "O", "O", "Ti", "Ti", "Ti", "Ti", "Ti", "O", "O", "O", "O", "O", "O", "O", "O", "O", "O", "Sr", "Sr", "Sr", "Sr", "Sr", "O", "O", "O", "O", "O", "Ti", "Ti", "Ti", "Ti", "Ti", "O", "O", "O", "O", "O", "O", "O", "O", "O", "O", "Ni", "Ni", "Ni", "Ni", "Ni", "Ni", "Ni", "Ni", "Ni", "Ni", "Ni", "Ni", "Ni", "Ni", "Ni", "Ni", "Ni", "Ni", "Ni", "Ni", "Ni", "Ni", "Ni", "Ni", "Ni", "Ni", "Ni", "Ni", "Ni", "Ni", "Ni", "Ni", "Ni", "Ni", "Ni", "Ni", "Ni", "Ni", "Ni", "Ni", "Ni", "Ni", "Ni", "Ni", "Ni", "Ni", "Ni", "Ni", "Ni", "Ni", "Ni", "Ni"], "positions_angstrom": [[-3.896, 3.898, 5.688], [-3.896, 7.795, 5.688], [-7.793, 3.898, 5.688], [0.001, 3.898, 5.688], [0.001, 7.795, 5.688], [-1.949, 5.846, 5.5], [-1.949, 9.743, 5.5], [-5.846, 5.846, 5.5], [1.948, 5.846, 5.5], [-1.949, 1.948, 5.5], [-1.947, 5.846, 7.4], [-1.947, 9.743, 7.4], [-5.844, 5.846, 7.4], [1.95, 5.846, 7.4], [-1.947, 1.949, 7.4], [-3.897, 5.846, 7.446], [-3.897, 9.743, 7.446], [0.0, 1.949, 7.446], [0.0, 5.846, 7.446], [-3.897, 1.949, 7.446], [-1.947, 3.897, 7.447], [-1.947, 7.794, 7.447], [-5.844, 3.897, 7.447], [-5.844, 7.794, 7.447], [1.95, 7.794, 7.447], [-3.897, 3.897, 9.417], [-3.897, 7.794, 9.417], [0.0, 0.0, 9.417], [0.0, 3.897, 9.417], [0.0, 7.794, 9.417], [-1.949, 5.846, 9.417], [-1.949, 9.743, 9.417], [-5.846, 5.846, 9.417], [1.948, 5.846, 9.417], [-1.949, 1.948, 9.417], [-1.967, 5.843, 11.328], [-1.951, 9.75, 11.329], [-5.857, 5.841, 11.327], [1.942, 5.829, 11.333], [-1.945, 1.946, 11.337], [-3.898, 5.856, 11.359], [-3.894, 9.744, 11.355], [0.005, 1.944, 11.36], [0.004, 5.849, 11.411], [-3.884, 1.949, 11.392], [-1.94, 3.901, 11.348], [-1.942, 7.798, 11.392], [-5.833, 3.905, 11.361], [1.946, 3.898, 11.347], [1.955, 7.792, 11.43], [-3.864, 3.875, 13.286], [-3.872, 7.818, 13.272], [-3.92, 11.654, 13.31], [-0.02, 3.914, 13.298], [-0.004, 7.779, 13.329], [-2.024, 5.812, 13.334], [-1.97, 9.801, 13.316], [-5.859, 5.877, 13.343], [2.001, 5.744, 13.362], [-1.888, 2.031, 13.356], [-2.015, 5.916, 15.247], [-1.881, 9.776, 15.229], [-5.848, 5.843, 15.25], [1.878, 5.791, 15.282], [-1.933, 1.878, 15.278], [-3.963, 6.276, 15.336], [-3.848, 9.834, 15.386], [0.006, 1.552, 15.327], [-0.094, 5.896, 15.264], [-3.836, 1.837, 15.256], [-2.11, 3.957, 15.446], [-1.897, 7.867, 15.24], [-5.457, 3.934, 15.296], [1.508, 3.859, 15.401], [1.839, 7.71, 15.262], [5.566, 15.238, 17.172], [2.425, 10.483, 17.481], [0.207, 9.431, 17.166], [3.544, 13.798, 17.171], [1.266, 12.449, 17.248], [-1.086, 11.473, 17.152], [-3.193, 10.187, 17.217], [2.1, 15.82, 17.155], [0.034, 14.594, 17.191], [-2.011, 13.544, 17.63], [3.787, 8.615, 17.139], [-1.238, 16.811, 17.48], [4.617, 11.627, 17.203], [3.156, 6.809, 19.061], [4.065, 10.082, 19.119], [1.963, 8.859, 19.068], [4.955, 13.411, 19.07], [2.92, 12.193, 19.036], [0.713, 10.922, 19.058], [-1.372, 9.753, 18.97], [3.774, 15.497, 18.968], [1.73, 14.236, 18.974], [-0.331, 13.023, 19.073], [-2.552, 11.809, 19.067], [0.518, 16.305, 19.022], [-1.589, 15.191, 19.132], [5.428, 15.009, 20.814], [2.43, 10.512, 20.814], [0.332, 9.313, 20.814], [3.33, 13.81, 20.814], [1.231, 12.611, 20.814], [-0.867, 11.412, 20.814], [-2.965, 10.213, 20.814], [2.131, 15.908, 20.814], [0.032, 14.709, 20.814], [-2.066, 13.51, 20.814], [3.63, 8.414, 20.814], [-1.167, 16.808, 20.814], [4.529, 11.712, 20.814], [3.18, 6.765, 22.548], [4.079, 10.063, 22.548], [1.981, 8.864, 22.548], [4.979, 13.36, 22.548], [2.88, 12.161, 22.548], [0.782, 10.962, 22.548], [-1.317, 9.763, 22.548], [3.78, 15.459, 22.548], [1.681, 14.26, 22.548], [-0.417, 13.06, 22.548], [-2.516, 11.861, 22.548], [0.482, 16.358, 22.548], [-1.616, 15.159, 22.548]]}, "structure_relaxed_by_DFT": {"cell_angstrom": [[3.897, 7.794, 0.0], [-7.794, 3.897, 0.0], [0.0, 0.0, 28.048]], "elements": ["Sr", "Sr", "Sr", "Sr", "Sr", "O", "O", "O", "O", "O", "Ti", "Ti", "Ti", "Ti", "Ti", "O", "O", "O", "O", "O", "O", "O", "O", "O", "O", "Sr", "Sr", "Sr", "Sr", "Sr", "O", "O", "O", "O", "O", "Ti", "Ti", "Ti", "Ti", "Ti", "O", "O", "O", "O", "O", "O", "O", "O", "O", "O", "Sr", "Sr", "Sr", "Sr", "Sr", "O", "O", "O", "O", "O", "Ti", "Ti", "Ti", "Ti", "Ti", "O", "O", "O", "O", "O", "O", "O", "O", "O", "O", "Ni", "Ni", "Ni", "Ni", "Ni", "Ni", "Ni", "Ni", "Ni", "Ni", "Ni", "Ni", "Ni", "Ni", "Ni", "Ni", "Ni", "Ni", "Ni", "Ni", "Ni", "Ni", "Ni", "Ni", "Ni", "Ni", "Ni", "Ni", "Ni", "Ni", "Ni", "Ni", "Ni", "Ni", "Ni", "Ni", "Ni", "Ni", "Ni", "Ni", "Ni", "Ni", "Ni", "Ni", "Ni", "Ni", "Ni", "Ni", "Ni", "Ni", "Ni", "Ni"], "positions_angstrom": [[-3.896, 3.898, 5.688], [-3.896, 7.795, 5.688], [-7.793, 3.898, 5.688], [0.001, 3.898, 5.688], [0.001, 7.795, 5.688], [-1.949, 5.846, 5.5], [-1.949, 9.743, 5.5], [-5.846, 5.846, 5.5], [1.948, 5.846, 5.5], [-1.949, 1.948, 5.5], [-1.947, 5.846, 7.4], [-1.947, 9.743, 7.4], [-5.844, 5.846, 7.4], [1.95, 5.846, 7.4], [-1.947, 1.949, 7.4], [-3.897, 5.846, 7.446], [-3.897, 9.743, 7.446], [0.0, 1.949, 7.446], [0.0, 5.846, 7.446], [-3.897, 1.949, 7.446], [-1.947, 3.897, 7.447], [-1.947, 7.794, 7.447], [-5.844, 3.897, 7.447], [-5.844, 7.794, 7.447], [1.95, 7.794, 7.447], [-3.897, 3.897, 9.417], [-3.897, 7.794, 9.417], [0.0, 0.0, 9.417], [0.0, 3.897, 9.417], [0.0, 7.794, 9.417], [-1.949, 5.846, 9.417], [-1.949, 9.743, 9.417], [-5.846, 5.846, 9.417], [1.948, 5.846, 9.417], [-1.949, 1.948, 9.417], [-1.954, 5.847, 11.322], [-1.94, 9.75, 11.323], [-5.845, 5.841, 11.334], [1.954, 5.834, 11.329], [-1.936, 1.949, 11.334], [-3.905, 5.853, 11.355], [-3.902, 9.74, 11.342], [-0.005, 1.941, 11.355], [-0.004, 5.846, 11.405], [-3.897, 1.946, 11.388], [-1.951, 3.897, 11.34], [-1.952, 7.795, 11.384], [-5.845, 3.9, 11.354], [1.934, 3.896, 11.354], [1.943, 7.79, 11.415], [-3.863, 3.884, 13.296], [-3.89, 7.823, 13.28], [-3.913, 11.655, 13.311], [-0.028, 3.903, 13.299], [0.005, 7.783, 13.333], [-2.018, 5.806, 13.31], [-1.99, 9.792, 13.306], [-5.863, 5.855, 13.328], [2.011, 5.768, 13.345], [-1.903, 2.023, 13.34], [-2.013, 5.916, 15.198], [-1.882, 9.771, 15.195], [-5.852, 5.836, 15.245], [1.877, 5.794, 15.25], [-1.933, 1.884, 15.255], [-3.957, 6.238, 15.284], [-3.86, 9.815, 15.398], [-0.003, 1.572, 15.282], [-0.095, 5.89, 15.241], [-3.846, 1.831, 15.249], [-2.107, 3.947, 15.404], [-1.904, 7.859, 15.223], [-5.476, 3.917, 15.269], [1.548, 3.864, 15.324], [1.837, 7.714, 15.266], [5.525, 15.176, 17.21], [2.419, 10.496, 17.491], [0.242, 9.405, 17.201], [3.499, 13.792, 17.19], [1.284, 12.489, 17.247], [-1.017, 11.5, 17.164], [-3.108, 10.183, 17.255], [2.1, 15.824, 17.184], [0.003, 14.581, 17.181], [-2.038, 13.526, 17.647], [3.763, 8.59, 17.126], [-1.194, 16.822, 17.47], [4.639, 11.626, 17.162], [3.167, 6.818, 19.059], [4.069, 10.087, 19.106], [1.966, 8.875, 19.065], [4.977, 13.396, 19.052], [2.932, 12.191, 19.039], [0.717, 10.947, 19.055], [-1.368, 9.751, 18.982], [3.78, 15.479, 18.986], [1.721, 14.227, 18.98], [-0.344, 13.029, 19.07], [-2.548, 11.811, 19.066], [0.512, 16.302, 19.035], [-1.589, 15.19, 19.11], [5.43, 15.012, 20.824], [2.432, 10.515, 20.824], [0.334, 9.316, 20.824], [3.332, 13.813, 20.824], [1.233, 12.614, 20.824], [-0.865, 11.415, 20.824], [-2.964, 10.216, 20.824], [2.132, 15.911, 20.824], [0.034, 14.712, 20.824], [-2.064, 13.513, 20.824], [3.631, 8.417, 20.824], [-1.165, 16.811, 20.824], [4.531, 11.714, 20.824], [3.182, 6.768, 22.558], [4.081, 10.066, 22.558], [1.983, 8.867, 22.558], [4.98, 13.363, 22.558], [2.882, 12.164, 22.558], [0.784, 10.965, 22.558], [-1.315, 9.766, 22.558], [3.781, 15.462, 22.558], [1.683, 14.262, 22.558], [-0.416, 13.063, 22.558], [-2.514, 11.864, 22.558], [0.484, 16.361, 22.558], [-1.615, 15.162, 22.558]]}, "run_times": ["search of a film's placings with PET-MAD (127 atoms): 86 s on 16 vCPUs (Intel Xeon).", "r²SCAN+rVV10 relaxation of a slab (127 atoms): 342 s on 60 vCPUs (AMD EPYC).", "r²SCAN+rVV10 relaxation of a slab, 4 runs (52 to 75 atoms): 106 to 916 s each on 16 vCPUs (AMD EPYC, Intel Xeon).", "r²SCAN+rVV10 levels of a slab (127 atoms): 102 s on 60 vCPUs (AMD EPYC)."]}